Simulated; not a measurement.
{"formula": "Ba3Fe2Ge4O14", "space_group": "C2", "property": "surface energy and band edges", "of": {"face": "(1 0 0)", "termination": "O, with Ba at 0.97 Å beneath it as cut"}, "method": {"name": "r²SCAN+U (U = 2.5 eV on Fe) on a slab", "program": "dft"}, "notes": ["The cut isn't flat, but goes round some atoms.", "The cut breaks 13.4 Ba–O (2.73 to 2.96 Å) and 4.5 Ge–O (1.82 Å) bonds per nm², for the two new faces together.", "With a U, the d or f electrons at a face may have several states, and no other was sought.", "The slab is bare and stoichiometric. A learned potential (PET-OMat) chose its cut and starting positions, from which r²SCAN+U relaxed it, with its middle held.", "The remaining notes are on the crystal's structure and ground state.", "In our tests on oxides, the gap in r²SCAN with a U missed measured ones by 0.5 eV on average, and was about as often too wide as too narrow.", "r²SCAN+U can choose the wrong magnetic order, or give one to a crystal that really has none."], "caution": "Some of these results are doubtful; see the notes after them.", "structure": {"cell": {"a": 14.935, "b": 8.477, "c": 5.266, "beta": 90.91}, "sites": [["Ba", "2a", 0, 0, 0], ["Ba", "4c", 0.2066, 0.6417, 0.9925], ["Fe", "2a", 0, 0.4354, 0], ["Fe", "2b", 0, 0.6655, 0.5], ["Ge", "4c", 0.1238, 0.3109, 0.4878], ["Ge", "4c", 0.168, 0.9341, 0.5091], ["O", "4c", 0.055, 0.259, 0.2347], ["O", "4c", 0.0588, 0.5869, 0.2225], ["O", "4c", 0.0866, 0.8173, 0.6517], ["O", "4c", 0.1047, 0.438, 0.737], ["O", "4c", 0.1547, 0.1263, 0.6435], ["O", "4c", 0.1701, 0.9327, 0.1854], ["O", "4c", 0.2286, 0.3714, 0.345]], "relaxed_in": "r²SCAN+U (U = 2.5 eV on Fe)", "starting_structure": "a calculated one from the Materials Project", "slab": {"atoms": 69, "thickness_A": 22.4, "surface_cell": {"a": 5.27, "b": 8.48, "gamma": 90.0}}}, "values": {"surface_energy_J_per_m2": null, "ionisation_energy_eV": null, "electron_affinity_eV": null}, "ground_state": {"method": "r²SCAN+U", "program": "dft", "energy_above_hull_meV_per_atom": 4, "magnetic_order": "ferrimagnetic"}, "notes_on_the_results": {"notes": ["More than 3.5 Å below the face, neighbouring atoms move 0.8 Å against each other as the slab relaxes, so it may no longer be a piece of this crystal. So its figures are unreliable, and none is given as a value."], "on_the_method": {"known_error": "None applies, since it gives no value."}}, "run_times": {"this_property": ["The learned potential PET-OMat, first guess at the structure, which DFT may not use (23 atoms): 17 s on 4 vCPUs (AMD EPYC).", "The learned potential PET-OMat, screening and relaxations of candidate slabs, 6 runs: from 2.2 min (at most 96 atoms, 1 face) to 10 min (at most 96 atoms, 12 faces) on 16 vCPUs (AMD EPYC), summing to 27 min.", "r²SCAN+U single point, 21 runs (spin-polarised): from 14 s (23 atoms, 36 k-points) to 12 min (69 atoms, 77 k-points, cell with vacuum) on 16 vCPUs (AMD EPYC), summing to 68 min.", "r²SCAN+U single point, 3 runs (spin-polarised, cell with vacuum): from 17 min (115 atoms, 42 k-points) to 29 min (138 atoms, 36 k-points) on 32 vCPUs (AMD EPYC), summing to 65 min.", "r²SCAN+U single point (23 atoms, 32 k-points, spin-polarised): 46 s on 4 vCPUs (AMD EPYC).", "r²SCAN+U relaxation in a fixed cell, 6 runs (spin-polarised, cell with vacuum): from 69 s (46 atoms, 8 k-points, 7 steps) to 5.2 min (138 atoms, 4 k-points, 7 steps) on 16 vCPUs (AMD EPYC), summing to 20 min.", "r²SCAN+U single point with band energies, 3 runs (spin-polarised, cell with vacuum): from 2.2 min (69 atoms, 12 k-points, bands at 22 k-points) to 12 min (138 atoms, 8 k-points, bands at 22 k-points) on 16 vCPUs (AMD EPYC), summing to 22 min.", "r²SCAN+U single point with band energies (23 atoms, 30 k-points, bands at 1 k-point, spin-polarised): 38 s on 4 vCPUs (AMD EPYC).", "HSE06 single point with band energies (23 atoms, 30 k-points, bands at 1 k-point, spin-polarised): 72 s on 16 vCPUs (AMD EPYC).", "HSE06 single point (92 atoms, 3 k-points, spin-polarised, cell with vacuum): 6.9 min on 16 vCPUs (AMD EPYC).", "Together these used 73 vCPU-hours.", "These runs were for 6 cuts of its faces together."]}}